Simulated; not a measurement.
{"formula": "K5IrO6", "space_group": "C2/m", "property": "orbital make-up of the electronic states", "method": {"name": "r²SCAN, with Löwdin's projections of the states", "program": "our DFT code", "known_error": "In our tests on 61 crystals, our DFT code and VASP agreed within 0.05 eV on a centre and 1 point on a share nine times in ten, but another choice of orbitals often changes a share by 10 to 60% of itself, and typically moves a centre by 0.1 eV, or by 0.3 for an early metal's d and 0.7 for a metal's p."}, "notes": ["Our DFT code projects the states on free atoms' orbitals, made orthogonal by Löwdin's method, and our own script averages over energy, so counts and shares are approximate.", "A shell's centre is the mean energy of the middle 80% of its filled states, over all its element's atoms, and its marks are the means around their 10% and 90% points. Its count includes its share of the bonds, so a formally empty shell has one too.", "What a shell has below the lowest energy that is counted, as in the 2s bands of N, O and F, is left out, so its count can be short.", "Energies are from the valence-band top, and states are counted down to −12 eV, or −17 for K 3p. A shell may have gaps between its marks, so its centre is a mean and needn't be a level. Weight in a distant band can pull a mark far out, and the centre too.", "The shares of the highest filled and the lowest empty state are means over any states that are degenerate with them. Those within 0.3 eV can differ, since a flatter band nearby can outweigh that state.", "The rest of the states lies in shells that aren't named, such as most elements' outer s, or in no orbital, as between the atoms. Most metals' empty p shells aren't projected on, so their neighbours' counts and shares take in part of that weight.", "These states are calculated without spin–orbit coupling, which would split Ir 5d.", "The remaining notes are on the crystal's structure and ground state.", "The magnetic orders were compared without spin–orbit coupling, which is strong on Ir, and can change which is lowest.", "r²SCAN can choose the wrong magnetic order, or give one to a crystal that really has none."], "caution": "The crystal's structure or ground state is in some doubt; see the notes after the results.", "values": {"filled_shells": {"K 3p": {"electrons_per_atom": 5.9, "centre_eV": -13.02, "lower_mark_eV": -13.5, "upper_mark_eV": -12.5}, "Ir 5d": {"electrons_per_atom": 5.9, "centre_eV": -5.49, "lower_mark_eV": -6.1, "upper_mark_eV": -1.9}, "O 2p": {"electrons_per_atom": 5.0, "centre_eV": -2.27, "lower_mark_eV": -5.5, "upper_mark_eV": -0.8}}, "shares_within_0.3_eV_of_the_valence_band_top_percent": {"O 2p": 61, "Ir 5d": 33, "the rest": 6}, "shares_within_0.3_eV_of_the_conduction_band_bottom_percent": {"O 2p": 60, "Ir 5d": 35, "the rest": 5}, "shares_of_the_highest_filled_state_percent": {"O 2p": 64, "Ir 5d": 32, "the rest": 5}, "shares_of_the_lowest_empty_state_percent": {"O 2p": 59, "Ir 5d": 36, "the rest": 5}}, "structure": {"cell": {"a": 6.342, "b": 10.876, "c": 6.154, "beta": 110.34}, "sites": [["K", "2a", 0, 0, 0], ["K", "4g", 0, 0.3312, 0], ["K", "4h", 0, 0.166, 0.5], ["Ir", "2d", 0, 0.5, 0.5], ["O", "4i", 0.3185, 0, 0.6897], ["O", "8j", 0.1892, 0.3743, 0.695]], "relaxed_in": "r²SCAN", "starting_structure": "a calculated one from the Alexandria database"}, "ground_state": {"method": "r²SCAN", "program": "our DFT code", "energy_above_hull_meV_per_atom": 0, "magnetic_order": "antiferromagnetic"}, "notes_on_the_results": {"notes": ["The highest energy at which K 3p holds most of the states is −12.37 eV, and the next band begins 6.00 eV above that.", "The remaining notes are on the crystal's structure and ground state.", "In its magnetic order, a distortion strains the crystal by up to 0.4% and shifts atoms by up to 0.05 Å, which is averaged out in the structure that is given.", "Without a U, the gap in r²SCAN of a compound with moments on an open d shell can be several times too narrow."]}, "run_times": {"this_property": ["Our DFT code, r²SCAN single point with density of states (24 atoms, 75 k-points, 540-point k-mesh for the density of states, spin-polarised): 2.6 min on 16 vCPUs (AMD EPYC)."]}}